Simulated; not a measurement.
{"formula": "Ni2GaSbO6", "space_group": "R3", "property": "surface energy and band edges", "of": {"face": "(0 0 0 1)", "terminations": ["Ga, with 3 O at 0.86 Å beneath it as cut", "Ni, with 3 O at 0.83 Å beneath it as cut"]}, "method": {"name": "r²SCAN+U (U = 2.4 eV on Ni) on a slab", "program": "dft"}, "notes": ["The cut breaks 13.3 Ga–O (2.10 Å) and 13.3 Ni–O (2.12 Å) bonds per nm², for the two new faces together.", "The slab's two sides differ, so its energy and stress are their means, and any pair of numbers is in the order of the terminations.", "With a U, the d or f electrons at a face may have several states, and no other was sought.", "The slab is bare and stoichiometric. A learned potential (PET-OMat) chose its cut.", "The values leave out spin–orbit coupling.", "The remaining notes are on the crystal's structure and ground state.", "In our tests on oxides of divalent Mn or Ni, the gap in r²SCAN with a U was mostly too narrow, by up to 1.8 eV.", "r²SCAN+U can choose the wrong magnetic order, or give one to a crystal that really has none."], "caution": "Some of these results are doubtful; see the notes after them.", "values": {"mean_surface_energy_J_per_m2": null, "ionisation_energy_eV": null, "electron_affinity_eV": null}, "structure": {"cell": {"a": 5.109, "c": 13.673}, "sites": [["Ni", "3a", 0, 0, 0], ["Ni", "3a", 0, 0, 0.4968], ["Ga", "3a", 0, 0, 0.2068], ["Sb", "3a", 0, 0, 0.7008], ["O", "9b", 0.0399, 0.6829, 0.2695], ["O", "9b", 0.0403, 0.3559, 0.7695]], "relaxed_in": "r²SCAN+U (U = 2.4 eV on Ni)", "starting_structure": "a calculated one from the Alexandria database", "slab": {"atoms": 50, "thickness_A": 22.8, "surface_cell": {"a": 5.11, "b": 5.11, "gamma": 120.0}}}, "ground_state": {"method": "r²SCAN+U", "program": "dft", "energy_above_hull_meV_per_atom": 34, "magnetic_order": "ferrimagnetic"}, "notes_on_the_results": {"notes": ["As cut, the slab has an electric field inside, from a polar cut or from charge that passes between its sides, and it wasn't relaxed. Another termination of this face needn't have one. Such a field tilts a slab's levels, and makes its energy depend on its thickness. So its figures are unreliable, and none is given as a value.", "The remaining notes are on the crystal's structure and ground state.", "Its opposed Ni moments are equal, as in an antiferromagnet, and it counts as ferrimagnetic only because no symmetry relates their sites."], "on_the_method": {"known_error": "None applies, since it gives no value."}}, "run_times": {"this_property": ["The learned potential PET-OMat, first guess at the structure, which DFT may not use (10 atoms): 12 s on 4 vCPUs (Intel Xeon).", "The learned potential PET-OMat, screening and relaxations of candidate slabs, 6 runs (at most 96 atoms): from 50 s (1 face) to 3.0 min (14 faces) on 16 vCPUs, summing to 9.5 min.", "r²SCAN+U single point, 22 runs (spin-polarised): from 14 s (10 atoms, 336 k-points) to 12 min (90 atoms, 55 k-points, cell with vacuum) on 16 vCPUs, summing to 71 min.", "r²SCAN+U single point, 6 runs (10 atoms, spin-polarised): from 20 s (108 k-points) to 40 s (132 k-points) on 4 vCPUs (Intel Xeon), summing to 3.0 min.", "r²SCAN+U relaxation in a fixed cell, 2 runs (spin-polarised, cell with vacuum, 5 steps): 1.8 min (60 atoms, 15 k-points) and 1.9 min (40 atoms, 9 k-points) on 16 vCPUs.", "r²SCAN+U single point with band energies (60 atoms, 24 k-points, bands at 29 k-points, spin-polarised, cell with vacuum): 3.2 min on 16 vCPUs (AMD EPYC).", "r²SCAN+U single point with band energies (10 atoms, 4×4×4 k-mesh, bands at 1 k-point, spin-polarised): 12 s on 4 vCPUs (Intel Xeon).", "HSE06 single point with band energies (10 atoms, 4×4×4 k-mesh, bands at 1 k-point, spin-polarised): 34 s on 16 vCPUs (AMD EPYC).", "HSE06 single point (40 atoms, 9 k-points, spin-polarised, cell with vacuum): 3.9 min on 16 vCPUs (AMD EPYC).", "Together these used 25 vCPU-hours.", "These runs were for 7 cuts of its faces together."]}}